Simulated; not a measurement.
{"formula": "MgZnO2", "space_group": "I-42d", "property": "Bader charges", "method": {"name": "r²SCAN, with Bader's analysis of the density", "program": "our DFT code", "known_error": "In our tests on over 100 crystals, our DFT code's and VASP's mean charges of an element differed by 0.01 e in the median, and by about 0.3 e at most, in perchlorates, where our DFT code's match a calculation with all the electrons."}, "notes": ["A Bader charge is not an oxidation state: in a salt it's usually smaller, and in an alloy it also counts how the atoms share the space.", "Our own script averages the atoms' charges, and gives any maximum of the density on a bond between two like atoms of a non-metal or metalloid to those atoms.", "The remaining notes are on the crystal's structure and ground state.", "The gap in r²SCAN is typically 20 to 30% too narrow, by our tests."], "caution": "The crystal's structure or ground state is in some doubt; see the notes after the results.", "structure": {"cell": {"a": 4.541, "c": 9.161}, "sites": [["Mg", "4a", 0, 0, 0], ["Zn", "4b", 0, 0, 0.5], ["O", "8d", 0.2472, 0.25, 0.125]], "relaxed_in": "r²SCAN", "starting_structure": "a calculated one from the Alexandria database"}, "values": {"mean_charges_e": {"Mg": 1.73, "Zn": 1.25, "O": -1.49}, "mean_basin_volumes_Å3": {"Mg": 5.0, "Zn": 10.9, "O": 15.7}}, "ground_state": {"method": "r²SCAN", "program": "our DFT code", "energy_above_hull_meV_per_atom": 69, "magnetic_order": "none"}, "notes_on_the_results": {"notes": ["The remaining notes are on the crystal's structure and ground state.", "Another structure of this formula, one from the Materials Project in space group R-3m, lies 19 meV per atom below the crystal."]}, "run_times": {"this_property": ["Our DFT code, r²SCAN single point with Bader charges (8 atoms, 400 k-points): 10 s on 4 vCPUs (AMD EPYC)."]}}